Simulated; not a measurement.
{"formula": "CaRu6As4", "space_group": "P-6m2", "property": "optical response and colour of a metal", "method": {"name": "r²SCAN", "program": "dft", "known_error": "In our tests on 21 metals, its reflectance near 633 nm missed the measured one by 4 percentage points in the median, but by 19 to 28 in copper, TiN and AuAl₂, and in an earlier test by 38 in VN."}, "notes": ["The spectrum is that of independent particles, without local fields or spin–orbit coupling. The free electrons' damping isn't calculated, but taken as 0.1 eV. The transitions between bands are smeared by 0.1 eV, and their lifetimes, which would smooth peaks and dips, are left out.", "A reflectance is a flat surface's at normal incidence, and the colour is that of its mirror reflection in daylight. They and ε are means over polarisations. The film is free-standing and has that mean ε, and the sunlight is AM1.5G. The sphere is far smaller than the wavelength, and a value for a range is a mean over photon energy.", "The lowest plasmon is taken as the first energy at which ε₁ rises through zero with an ε₂ under 2, or under 5 if that zero is sharp. The strongest peak of energy loss can lie far higher. Over 8 eV ε₁ often grazes zero, so the plasmon can be many eV wide, and another zero could have counted. Its energy hasn't been tested against measurement."], "values": {"unscreened_plasma_energy_of_free_electrons_eV": 3.01, "least_unscreened_plasma_energy_over_polarisations_eV": 2.54, "polarisation_of_plasmon_and_onset": "along c", "lowest_plasmon_eV": 9.55, "interband_onset_eV": null, "reflectance_percent": {"450 nm": 49, "550 nm": 47, "633 nm": 53, "650 nm": 53}, "permittivity_at_633_nm": {"ε1": 1.2, "ε2": 21}, "interband_ε2": {"0.5 eV": 62, "0.75 eV": 52, "1 eV": 38, "1.25 eV": 33, "1.5 eV": 26, "2 eV": 20, "3 eV": 16, "5 eV": 9.0}, "colour_CIELAB": {"L*": 75, "a*": 4, "b*": 0, "C*": 4}, "sunlight_absorbed_by_an_opaque_piece_percent": 45, "daylight_through_a_10_nm_film_percent": 26, "width_of_hyperbolic_range_eV": 0.0, "absorption_of_a_small_sphere_in_water_um2_per_um3": {"400 to 700 nm": 13, "700 to 1350 nm": 5.1}, "mean_interband_ε2_from_800_to_2500_nm": 41}, "structure": {"cell": {"a": 7.167, "c": 3.794}, "sites": [["Ca", "1a", 0, 0, 0], ["Ru", "3j", 0.5375, 0.4625, 0], ["Ru", "3k", 0.2023, 0.7977, 0.5], ["As", "1c", "1/3", "2/3", 0], ["As", "3k", 0.8124, 0.1876, 0.5]], "relaxed_in": "r²SCAN", "starting_structure": "a calculated one from the Alexandria database"}, "ground_state": {"method": "r²SCAN", "program": "dft", "energy_above_hull_meV_per_atom": 53, "magnetic_order": "none"}, "notes_on_the_results": {"notes": ["The free electrons' plasma energy is 3.01 eV (2.5 across c and 3.8 along c). The plasmon is given for light polarised along c, where the crystal conducts best. That polarisation's ε₁ first rises through zero at 0.72 eV, but with an ε₂ of 37 that is too damped to count as a plasmon. The lowest zero that is sharp, or has little loss, is the plasmon at 9.55 eV.", "For light polarised along c, the ε₂ of the transitions between bands is already over 1 at 0.3 eV, the lowest energy that is looked at, so no onset is given. A clear window, in which it stays under 1 just above the plasmon, is looked for only where the plasmon lies under 5 eV.", "At 633 nm, depending on the polarisation, it reflects 56% across c and 47% along c, a contrast of 9 points.", "The absorption of a small sphere of it in water has no strong, clear peak between 0.5 and 5 eV, but rises to 47 μm² per μm³ by 5 eV. The sphere's plasmon needs ε₁ near −3.5 and a small ε₂.", "From 3.44 eV to 3.91 eV, ε₁ is negative for one polarisation and positive for another, and that is the widest of several such stretches. But to count as hyperbolic it has to be larger in size than ε₂ in both, and no such range is 0.05 eV wide. Within that stretch it comes nearest at 3.76 eV, where ε is −1.5 + 12i across c and 3.9 + 14i along c."]}, "run_times": {"this_property": ["r²SCAN single point with independent-particle optics (11 atoms, 432 k-points, 172 bands, k·p interpolation between the k-points): 2.6 min on 4 vCPUs (Intel Xeon)."]}}